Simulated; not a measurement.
{"material": "amorphous SiO₂/largely crystalline HfO₂ with an oxide layer of 75% Dy and 25% Na", "family": "dipole layers between amorphous silica and largely crystalline hafnia", "design": {"dopant": "Na", "codopant": "Dy", "share": 75}, "added_cations_1e14_per_cm2": {"Dy": 5.44, "Na": 1.81}, "method": "Learned potentials made this structure. NEP89 quenched the two films, and PET-MAD relaxed them, and then, with every mass set to 25 u, melted the middle of the stack at 5000 K, held it at 3200 K for 4.5 ps, cooled it to 1400 K in 9 ps and then to 100 K, and relaxed it. r²SCAN in our DFT code at 500 eV (PAW, Γ point, dipole correction) then relaxed it for up to 12 steps, towards 0.12 eV/Å. Atoms tagged 0 stayed where the potentials put them, and those tagged 2 moved as one body. The undoped stacks' and crystalline oxides' values were calculated beforehand in our DFT code, with the same PAW files. A threshold shift is the vacuum step of a blank, which is the same stack with a layer of HfO₂, less this stack's. The learned potential is poor for open 4f shells, so it melted Y in place of Dy, and only the DFT relaxation tells the two apart. There Dy is trivalent, with its 4f electrons held in the core, so their levels are left out of the gap.", "check_against_measurements": "This method missed its check: for six elements, differences between mean shifts were 0.32 V off, where 0.25 was allowed and predicting no change gives 0.44. That supports a large change's direction, and not its size. The other quantities are unchecked. Measured with Dy alone, in other stacks: about −0.25 V from a 1 nm cap, of which an unknown share reached the interface (Van Elshocht et al., Journal of Vacuum Science and Technology B 27, 209, 2009). No measured shift was compared for Na.", "limits": "There is no silicon channel, gate metal or fixed charge, and the layer was put at the interface by hand. The potentials have no explicit long-range electrostatics. PET-MAD's energies favour large dipoles more than r²SCAN's do, so it probably exaggerates differences between layers. The slab's free faces can set its gap. The melt's height is fixed by an assumed volume for each oxide, which the added thickness mostly repeats.", "note": "This is one small glass. Its step scatters from glass to glass by 0.6 to 1.2 V, depending on the layer, so only the mean of many is a prediction. A state's shares are as our DFT code divides it among the atoms, and another division would give other shares.", "caution": "Some of these results are doubtful; see the notes after them.", "zero_of_the_shifts": "The blank only adds HfO₂ to HfO₂, which should shift nothing, yet its vacuum step lies 0.26 ± 0.05 V from that of the stack with no layer, for an unknown cause. So the zero of these shifts is unsure by about that much, and those from the blank were mostly more negative than the measured ones.", "threshold_shift_of_all_cells_V": {"mean": -0.84, "standard_error": 0.089, "cells": 127, "mean_from_the_stack_with_no_layer": -0.579}, "r2SCAN": {"vacuum_step_hafnia_less_silica_eV": -1.674, "slab_gap_eV": 4.143, "highest_filled_state_shares": {"Si": 0.03, "O": 0.95, "Hf": 0.0, "Na": 0.0, "Dy": 0.01}, "lowest_empty_state_shares": {"Si": 0.0, "O": 0.48, "Hf": 0.49, "Na": 0.01, "Dy": 0.01}, "threshold_shift_V": 0.165, "largest_force_left_eV_per_angstrom": 0.105, "dopants": {"Dy": {"effective_coordination_number": 5.1, "oxygen_bond_angstrom": 2.263, "share_of_its_oxygens_on_Si": 0.44, "share_of_its_oxygens_on_Hf": 0.6}, "Na": {"effective_coordination_number": 4.04, "oxygen_bond_angstrom": 2.383, "share_of_its_oxygens_on_Si": 0.3, "share_of_its_oxygens_on_Hf": 0.7}}, "Si_O_Si_bridges": 42, "oxygens_on_one_Si": 12, "O_O_bonds": 0}, "structure_from_the_learned_potentials": {"cell_angstrom": [10.5, 10.5, 29.0], "elements": "Si O O O O O O Si O Si O O Si O Si Si O O O O O O O Si O Si Si Si O Si O O Si O Si O O O Si Si O O O O O O Si Si O O O O O O Si Si O O O O O Si Si O O O O Si O Si O Si O Hf Hf O Hf Hf Hf O O Hf Hf O O Hf Hf O Hf O O O O O O O Hf O Hf Hf O O O Hf O O O O O O Hf O O Hf O O O Hf O O O Hf O O O Hf O Hf O O O O O O O Hf Hf O Hf Hf O O O O O Na Dy O Dy O Dy Dy O Na O Dy Dy O O O O O", "tags": "000101010101000101100110101010011100000101101001111000110010110010111110122221212221221211212122211112212211221111111222222112211121212112212111111111111111111111", "positions_angstrom": [[4.192, 7.309, 6.356], [10.113, 2.678, 7.032], [5.676, 0.878, 5.234], [10.27, 6.9, 14.874], [7.445, 2.252, 6.739], [3.555, 6.364, 12.801], [2.158, 2.069, 6.51], [5.991, 5.141, 11.245], [2.629, 6.923, 6.128], [3.757, 6.084, 14.398], [1.363, 6.406, 8.456], [1.362, 8.758, 13.571], [7.486, 5.762, 8.69], [6.693, 7.176, 8.577], [5.198, 10.013, 6.053], [8.054, 0.382, 9.826], [8.448, 8.192, 6.489], [7.3, 5.06, 10.177], [8.868, 10.046, 14.082], [10.499, 6.681, 6.089], [5.989, 3.708, 5.366], [2.71, 2.335, 11.107], [1.349, 8.026, 10.586], [3.377, 1.341, 7.306], [0.624, 0.727, 12.611], [1.363, 6.176, 6.829], [10.285, 1.43, 11.424], [5.959, 2.256, 6.116], [2.329, 6.613, 15.063], [1.162, 3.162, 7.192], [6.44, 9.789, 7.074], [5.12, 8.725, 10.1], [1.327, 6.524, 10.036], [8.924, 0.574, 11.194], [8.837, 1.728, 7.336], [5.156, 6.067, 5.996], [8.263, 9.516, 8.892], [6.666, 4.734, 7.736], [5.213, 7.354, 9.194], [9.009, 6.298, 13.998], [4.788, 8.552, 5.45], [6.798, 9.328, 12.189], [4.523, 4.198, 11.596], [4.737, 2.256, 7.216], [6.483, 0.469, 10.257], [1.644, 3.34, 8.747], [6.424, 5.077, 6.142], [5.651, 9.849, 11.149], [10.158, 3.042, 11.642], [2.689, 5.728, 10.41], [4.042, 4.504, 14.635], [8.926, 6.031, 8.007], [8.643, 1.626, 8.944], [3.774, 10.405, 6.722], [3.163, 5.139, 11.794], [0.198, 4.556, 11.922], [4.245, 7.67, 7.953], [7.83, 5.786, 5.641], [5.135, 6.238, 10.365], [1.404, 4.589, 6.505], [9.729, 5.219, 13.022], [7.654, 9.094, 13.582], [8.938, 6.659, 6.496], [8.978, 0.225, 6.724], [4.283, 10.433, 11.86], [2.813, 1.052, 8.803], [0.151, 5.555, 10.654], [1.992, 2.072, 9.735], [0.694, 1.122, 10.099], [1.165, 7.739, 14.813], [6.59, 5.087, 12.712], [8.029, 9.513, 7.282], [2.534, 10.044, 17.904], [9.675, 1.575, 23.34], [4.427, 9.408, 22.239], [0.929, 7.969, 23.763], [6.176, 1.573, 23.34], [0.836, 2.992, 18.187], [9.675, 6.824, 23.338], [4.507, 9.32, 20.179], [2.677, 8.292, 21.946], [7.925, 9.411, 22.242], [2.677, 6.821, 23.336], [1.808, 7.196, 19.111], [0.923, 5.529, 23.705], [0.926, 4.158, 22.237], [8.044, 2.635, 17.494], [7.921, 5.531, 23.712], [2.783, 0.541, 19.639], [0.943, 9.571, 20.071], [7.927, 2.723, 23.766], [6.073, 9.105, 18.376], [6.177, 3.044, 21.95], [4.547, 1.448, 19.804], [7.928, 7.973, 23.766], [4.426, 7.97, 23.764], [7.925, 4.161, 22.24], [7.416, 7.812, 16.54], [8.165, 8.876, 18.059], [6.199, 0.398, 19.506], [7.473, 7.119, 19.202], [2.676, 3.041, 21.945], [4.424, 2.72, 23.764], [3.119, 0.988, 16.449], [7.921, 0.282, 23.714], [9.664, 0.322, 21.755], [4.914, 2.051, 16.471], [0.96, 1.742, 16.464], [0.929, 2.72, 23.764], [2.672, 0.317, 21.754], [5.458, 8.244, 16.378], [4.718, 6.984, 17.917], [1.08, 8.842, 16.018], [2.472, 5.405, 19.46], [8.028, 9.877, 20.035], [8.109, 5.45, 15.029], [4.321, 4.7, 19.962], [0.927, 9.408, 22.238], [9.675, 8.296, 21.951], [6.172, 0.321, 21.754], [0.923, 0.279, 23.707], [4.426, 4.159, 22.237], [2.673, 5.567, 21.753], [2.878, 2.123, 18.158], [5.783, 1.967, 13.883], [6.176, 6.822, 23.339], [6.17, 5.57, 21.752], [5.571, 7.518, 19.554], [9.888, 10.025, 17.986], [9.754, 7.503, 17.952], [4.427, 0.279, 23.71], [9.445, 2.174, 18.878], [6.177, 8.294, 21.951], [2.146, 4.53, 17.712], [9.664, 5.571, 21.753], [6.295, 0.829, 15.483], [9.924, 0.507, 19.741], [9.676, 3.046, 21.951], [2.676, 1.572, 23.337], [0.988, 8.656, 18.089], [4.426, 5.528, 23.709], [7.74, 2.282, 15.55], [9.646, 4.052, 17.342], [1.115, 1.626, 19.818], [6.77, 4.25, 17.224], [1.747, 4.209, 15.393], [2.047, 9.643, 11.711], [6.487, 9.397, 14.713], [6.361, 4.052, 14.682], [2.668, 1.154, 14.489], [0.337, 0.23, 14.736], [4.894, 3.271, 18.396], [8.204, 7.557, 13.392], [9.918, 6.753, 20.025], [4.962, 6.938, 15.0], [3.896, 2.001, 12.868], [8.381, 5.847, 17.163], [1.778, 4.472, 12.496], [4.588, 10.049, 16.164], [0.95, 4.306, 20.05], [7.339, 0.444, 17.432], [6.776, 2.307, 19.098]]}, "structure_after_r2SCAN": {"cell_angstrom": [10.5, 10.5, 29.0], "elements": "Si O O O O O O Si O Si O O Si O Si Si O O O O O O O Si O Si Si Si O Si O O Si O Si O O O Si Si O O O O O O Si Si O O O O O O Si Si O O O O O Si Si O O O O Si O Si O Si O Hf Hf O Hf Hf Hf O O Hf Hf O O Hf Hf O Hf O O O O O O O Hf O Hf Hf O O O Hf O O O O O O Hf O O Hf O O O Hf O O O Hf O O O Hf O Hf O O O O O O O Hf Hf O Hf Hf O O O O O Na Dy O Dy O Dy Dy O Na O Dy Dy O O O O O", "tags": "000101010101000101100110101010011100000101101001111000110010110010111110122221212221221211212122211112212211221111111222222112211121212112212111111111111111111111", "positions_angstrom": [[4.192, 7.309, 6.356], [10.113, 2.678, 7.032], [5.676, 0.878, 5.234], [10.391, 6.923, 14.848], [7.445, 2.252, 6.739], [3.657, 6.33, 12.729], [2.158, 2.069, 6.51], [6.018, 5.131, 11.219], [2.629, 6.923, 6.128], [3.884, 6.106, 14.333], [1.363, 6.406, 8.456], [1.508, 8.726, 13.503], [7.486, 5.762, 8.69], [6.693, 7.176, 8.577], [5.198, 10.013, 6.053], [8.073, 0.381, 9.822], [8.448, 8.192, 6.489], [7.318, 5.044, 10.162], [9.025, 10.101, 13.985], [10.499, 6.681, 6.089], [5.989, 3.708, 5.366], [2.706, 2.324, 11.092], [1.414, 7.935, 10.613], [3.377, 1.341, 7.306], [0.734, 0.63, 12.507], [1.363, 6.176, 6.829], [10.331, 1.386, 11.402], [5.959, 2.256, 6.116], [2.445, 6.61, 14.995], [1.162, 3.162, 7.192], [6.44, 9.789, 7.074], [5.126, 8.717, 10.112], [1.367, 6.446, 10.035], [8.951, 0.56, 11.184], [8.837, 1.728, 7.336], [5.156, 6.067, 5.996], [8.263, 9.516, 8.892], [6.666, 4.734, 7.736], [5.213, 7.354, 9.194], [9.124, 6.342, 13.955], [4.788, 8.552, 5.45], [6.904, 9.323, 12.12], [4.588, 4.146, 11.552], [4.737, 2.256, 7.216], [6.499, 0.48, 10.233], [1.644, 3.34, 8.747], [6.424, 5.077, 6.142], [5.716, 9.841, 11.13], [10.212, 2.986, 11.724], [2.724, 5.627, 10.362], [4.171, 4.543, 14.617], [8.926, 6.031, 8.007], [8.643, 1.626, 8.944], [3.774, 10.405, 6.722], [3.227, 5.086, 11.763], [0.268, 4.505, 11.938], [4.245, 7.67, 7.953], [7.83, 5.786, 5.641], [5.145, 6.227, 10.352], [1.404, 4.589, 6.505], [9.825, 5.212, 13.028], [7.818, 9.141, 13.487], [8.938, 6.659, 6.496], [8.978, 0.225, 6.724], [4.366, 10.423, 11.866], [2.813, 1.052, 8.803], [0.199, 5.464, 10.641], [1.987, 2.074, 9.721], [0.66, 1.164, 10.02], [1.298, 7.744, 14.761], [6.62, 5.13, 12.681], [8.029, 9.513, 7.282], [2.728, 10.144, 17.809], [9.887, 1.699, 23.235], [4.639, 9.532, 22.134], [1.14, 8.093, 23.658], [6.388, 1.697, 23.235], [1.033, 3.094, 18.082], [9.887, 6.948, 23.234], [4.712, 9.436, 20.073], [2.889, 8.416, 21.841], [8.137, 9.535, 22.137], [2.888, 6.945, 23.231], [2.011, 7.301, 19.05], [1.135, 5.652, 23.6], [1.138, 4.282, 22.132], [8.24, 2.737, 17.36], [8.133, 5.655, 23.607], [2.98, 0.66, 19.536], [1.15, 9.689, 19.972], [8.139, 2.847, 23.661], [6.281, 9.23, 18.255], [6.388, 3.168, 21.845], [4.755, 1.558, 19.697], [8.139, 8.096, 23.661], [4.637, 8.093, 23.66], [8.137, 4.285, 22.135], [7.62, 7.915, 16.429], [8.373, 8.992, 17.928], [6.404, 0.502, 19.406], [7.671, 7.246, 19.096], [2.888, 3.165, 21.84], [4.636, 2.844, 23.659], [3.296, 1.078, 16.356], [8.133, 0.406, 23.609], [9.876, 0.446, 21.65], [5.082, 2.151, 16.349], [1.158, 1.835, 16.37], [1.14, 2.844, 23.659], [2.884, 0.441, 21.649], [5.657, 8.334, 16.247], [4.943, 7.089, 17.806], [1.268, 8.87, 15.944], [2.674, 5.5, 19.349], [8.237, 10.007, 19.92], [8.172, 5.548, 14.976], [4.517, 4.783, 19.866], [1.139, 9.532, 22.133], [9.887, 8.42, 21.846], [6.383, 0.445, 21.649], [1.135, 0.403, 23.602], [4.638, 4.283, 22.132], [2.885, 5.691, 21.648], [3.072, 2.223, 18.068], [5.9, 1.993, 13.768], [6.388, 6.945, 23.234], [6.382, 5.694, 21.648], [5.771, 7.654, 19.433], [10.11, 10.133, 17.874], [9.954, 7.606, 17.863], [4.638, 0.402, 23.605], [9.643, 2.273, 18.753], [6.389, 8.418, 21.846], [2.332, 4.638, 17.612], [9.876, 5.695, 21.648], [6.455, 0.907, 15.369], [10.121, 0.617, 19.629], [9.888, 3.169, 21.846], [2.888, 1.696, 23.232], [1.187, 8.745, 18.016], [4.638, 5.651, 23.604], [7.863, 2.405, 15.423], [9.844, 4.145, 17.19], [1.306, 1.738, 19.712], [6.956, 4.337, 17.179], [1.747, 4.366, 15.312], [2.175, 9.576, 11.653], [6.658, 9.456, 14.624], [6.456, 4.088, 14.62], [2.78, 1.081, 14.398], [0.533, 0.254, 14.668], [5.101, 3.358, 18.297], [8.384, 7.612, 13.296], [10.118, 6.838, 19.909], [5.052, 7.038, 14.899], [3.984, 1.97, 12.799], [8.549, 5.947, 17.083], [1.85, 4.451, 12.507], [4.769, 10.138, 16.063], [1.148, 4.42, 19.955], [7.566, 0.541, 17.269], [6.989, 2.377, 18.977]]}, "notes_on_the_results": {"known_limit": "Where our DFT code holds a lanthanide's 4f shell in the core, it uses pslibrary's PAW files with an added f projector. That projector was set by agreement with VASP, so a repeat in VASP isn't wholly independent. "}, "run_times": ["melt and quench of 2 cells with the learned potential PET-MAD, 64 runs (162 atoms): 2,286 to 7,151 s each on 4 vCPUs (AMD EPYC, Intel Xeon).", "r²SCAN relaxation in our DFT code, 127 runs (162 atoms): 120 to 1,140 s each on 16 vCPUs (AMD EPYC, Intel Xeon).", "HSE06 single point in our DFT code, 4 runs (162 atoms): 818 to 1,476 s each on 16 vCPUs (Intel Xeon)."]}